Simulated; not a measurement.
{"formula": "TmCd", "space_group": "Pm-3m", "property": "relaxed structure and ground state", "method": {"name": "MS2", "program": "VASP 6.6.1", "in_general": "The crystal is relaxed with density functional theory in VASP, a plane-wave PAW code, using MS2, a meta-GGA functional, with spin. DFT starts from a learned potential's guess (PET-MAD or PET-OMat) where that lies near the starting structure, and from the starting structure too where the guess goes far. A few collinear magnetic orders are tried wherever a moment survives, and the relaxation keeps the starting symmetry unless such an order lowers it. All this is at 0 K, for perfectly ordered crystals, without zero-point energy, spin–orbit coupling, a Hubbard U or long-range dispersion forces. VASP gives the energies, forces and stresses, and our own optimiser moves the atoms and the cell, with the stress corrected for the finite cutoff. In our tests, runs on one structure settled in states up to 0.17 eV per atom apart, and volumes were up to 8% too small.", "caveats": ["Holding 4f in the core can leave false steps in formation energy against La and Lu, which keep it in the valence. We haven't measured them in MS2. A frozen 4f shell overstates the lanthanides' contraction. In our r²SCAN tests against measured cells, insulators' volumes were typically 2% too large with Pr or Nd and 1 to 2% too small with Dy to Tm, against 0.5% too large with Y, La or Lu.", "Our PAW files hold the 4f electrons of Tm in the core, as those of a trivalent ion, so its 4f moments and levels are left out unless a method treats that shell by name."]}, "notes": ["Tm is calculated as trivalent, with its 4f electrons held in the core, so their moment and levels are left out.", "Holding 4f in the core can leave false steps in formation energy against La and Lu, which keep it in the valence. We haven't measured them in MS2. A frozen 4f shell overstates the lanthanides' contraction. In our r²SCAN tests against measured cells, insulators' volumes were typically 2% too large with Pr or Nd and 1 to 2% too small with Dy to Tm, against 0.5% too large with Y, La or Lu."], "values": {"volume_Å3_per_atom": 24.15, "density_g_per_cm3": 9.67, "formation_energy_eV_per_atom": -0.323, "band_gap_eV": 0.0, "magnetic_order_without_4f_moments": "none"}, "structure": {"cell": {"a": 3.642}, "sites": [["Tm", "1a", 0, 0, 0], ["Cd", "1b", 0.5, 0.5, 0.5]], "relaxed_in": "MS2", "starting_structure": "a measured one from the Crystallography Open Database", "before_relaxation": {"space_group": "Pm-3m", "cell": {"a": 3.645}, "sites": [["Tm", "1a", 0, 0, 0], ["Cd", "1b", 0.5, 0.5, 0.5]]}}, "measured": ["Measured at an unlisted temperature: a = 3.645 Å (Dopovidi Akademii Nauk Ukrains'koi RSR, page 1025, 1966; COD 1524774). The relaxed volume is 0.2% smaller."], "notes_on_the_results": {"notes": ["Relaxed TmCd: space group Pm-3m, 2 atoms in the primitive cell, 24.15 Å³ per atom, 9.67 g/cm³", "Neighbours: Tm has 8 Cd at 3.15 Å and 6 Tm at 3.64 Å. Cd has 8 Tm at 3.15 Å and 6 Cd at 3.64 Å.", "Formation energy: −0.323 eV per atom, from hcp Tm (space group P6_3/mmc) and hcp Cd (space group P6_3/mmc).", "Magnetism: no moments. No lower state came from starting with parallel spins. Tm's 4f moment is left out, since its 4f electrons are held in the core.", "Band gap (MS2): none, so it is a metal. The density of states at the Fermi level, averaged over about 0.1 eV, is 0.89 per eV per atom."]}, "run_times": {"this_calculation": ["The learned potential PET-OMat, first guess at the structure, which DFT may not use (2 atoms): 10 s on 4 vCPUs (Intel Xeon).", "VASP, MS2 single point, 3 runs (2 atoms, light settings): from 20 s (864 k-points) to 36 s (864 k-points, spin-polarised) on 4 vCPUs (AMD EPYC), summing to 82 s.", "The learned potential PET-OMat, finite-difference Hessian to precondition DFT's relaxation, 2 runs (2 atoms): 8 to 10 s each on 4 vCPUs.", "VASP, MS2 relaxation, 2 runs (2 atoms, 3 steps): 65 s (11×11×11 k-mesh) and 1.9 min (2,916 k-points) on 4 vCPUs (AMD EPYC).", "VASP, MS2 single point with band energies (2 atoms, 11×11×11 k-mesh, bands at 91 k-points): 56 s on 4 vCPUs (AMD EPYC).", "Together these used 23 vCPU-minutes."]}}